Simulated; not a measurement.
{"formula": "Sc8Zr2In", "space_group": "C2/m", "property": "Bader charges", "method": {"name": "r²SCAN, with Bader's analysis of the density", "program": "our DFT code", "known_error": "In our tests on over 100 crystals, our DFT code's and VASP's mean charges of an element differed by 0.01 e in the median, and by about 0.3 e at most, in perchlorates, where our DFT code's match a calculation with all the electrons."}, "notes": ["Sites are numbered by element in the order of the structure's list, and are given only where an element's atoms differ by 0.05 e or more.", "A Bader charge is not an oxidation state: in a salt it's usually smaller, and in an alloy it also counts how the atoms share the space.", "Our own script averages the atoms' charges, and gives any maximum of the density on a bond between two like atoms of a non-metal or metalloid to those atoms.", "Electrons between the atoms, as in an electride, count as an atom's unless the density has a maximum there."], "caution": "The crystal's structure or ground state is in some doubt; see the notes after the results.", "values": {"mean_charges_e": {"Sc": 0.81, "Zr": -1.95, "In": -2.39}, "charges_of_unlike_sites_e": {"Sc1": 0.82, "Sc2": 0.9, "Sc3": 0.84, "Sc4": 0.67}, "mean_basin_volumes_Å3": {"Sc": 17.7, "Zr": 39.7, "In": 41.8}, "electrons_outside_the_atoms_per_formula_unit": 0.17}, "structure": {"cell": {"a": 16.596, "b": 4.541, "c": 7.266, "beta": 105.2}, "sites": [["Sc", "4i", 0.0946, 0, 0.4412], ["Sc", "4i", 0.1811, 0, 0.9039], ["Sc", "4i", 0.36, 0, 0.8197], ["Sc", "4i", 0.4565, 0, 0.276], ["Zr", "4i", 0.2805, 0, 0.3804], ["In", "2a", 0, 0, 0]], "relaxed_in": "r²SCAN", "starting_structure": "a calculated one from the Alexandria database"}, "ground_state": {"method": "r²SCAN", "program": "our DFT code", "energy_above_hull_meV_per_atom": 59, "magnetic_order": "ferromagnetic", "kind_of_order_is_decided_in_this_method": false}, "notes_on_the_results": {"notes": ["The density has maxima away from the nuclei, whose 0.17 electrons per formula unit belong to no atom.", "The remaining notes are on the crystal's structure and ground state.", "The magnetic order is undecided, since the lowest states are too close to rank with confidence. DFT often gives a metal weak moments that the real one lacks, so this one's may not be real."]}, "run_times": {"this_property": ["Our DFT code, r²SCAN single point with Bader charges (11 atoms, 405 k-points, spin-polarised): 74 s on 16 vCPUs (AMD EPYC)."]}}